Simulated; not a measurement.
{"material": "amorphous Hf₀.₈Si₀.₂O₁.₇₁N₀.₁₉ on GaN", "family": "amorphous insulators on GaN and silicon carbide", "design": {"channel": "GaN", "host": "Hf", "guest": "Si", "share": 0.2, "nitrogen": 0.1}, "what": "one periodic stack of amorphous Hf₀.₈Si₀.₂O₁.₇₁N₀.₁₉ and GaN(0001), with two interfaces", "formula": "Ga120Hf30H18N128O73Si8", "method": "Quenched from the melt with the learned potential PET-MAD, and partly relaxed in r²SCAN with the channel's inner planes held. The barriers use this stack's line-up, HSE06 edges for the channel, and dielectric-dependent PBE0 edges for the vibrating glass. The channel is two mirrored halves, whose backs are capped with hydrogen and face each other across a gap.", "check_against_measurements": {"summary": "Barriers for holes were compared with 18 photoemission values from three groups, mostly of simple oxides on GaN. A change of insulator within one group's values was 0.63 eV off, against 1.03 eV for predicting no change, but among the metal oxides alone it was hardly better than predicting no change. Barriers for electrons failed the same check (1.6 eV off, no better than no change), and oxynitrides, the interface's own dipole and the other properties are unchecked.", "properties": {"barrier for holes": {"bar": "missed, with an error in a change of 0.63 eV, where 0.5 was allowed and predicting no change gives 1.03", "least_change_taken_as_resolved": "0.65 eV"}}, "failed": {"barrier for electrons": "an error in a change of 1.63 eV, against a bar of 0.50 and 1.60 for predicting no change"}}, "known_limit": "Against 12 measured cases on GaN and SiC, ten of this method's conduction edges were within about 0.8 eV, as often high as low. MgO's was about 3 eV too low, and that of an oxide of Al and Ti 1.5 eV too high. So a change in the barrier for electrons between insulators was no better than predicting none.", "caveats": ["By our own rule, a cell is partly crystallised if its cations' strongest Bragg peak is over half a perfect crystal's. Glassy ones have 0.15 to 0.4 of it, and some lie between.", "The hybrid's gaps of these glasses can miss those of real films by about 2 eV either way. Silica's is 9.9 eV against a measured 8.9 (Afanas'ev and Stesmans, 2000), and MgO's barriers on GaN are 2.3 eV for holes and 0.1 for electrons, against a measured 1.2 and 2.8 (Supardan and colleagues, 2019)."], "against_photoemission": "This very pair wasn't compared. In the check's HfO₂ on GaN, the barrier for holes is 0.31 eV above the median of 2 series of measurements (whose values span 1.3 eV). Nitrogen moves the valence edge, and this design may miss by another amount.", "quench_ps": 13.8, "partly_crystallised": false, "strongest_bragg_peak_of_the_cations": 0.242, "barriers_ev": {"electrons": 2.31, "holes": 0.339}, "r2scan_gap_at_one_k_point_ev": 1.75, "largest_force_left_ev_angstrom": 0.065, "structure_from_learned_potential": {"lattice_angstrom": [[9.567, 5.524, 0.0], [-9.567, 5.524, 0.0], [0.0, 0.0, 46.49]], "sites_fractional": [["Ga", 0.9984, 0.4996, 0.5958], ["Ga", 0.1651, 0.8316, 0.6023], ["Ga", 0.0037, 0.9988, 0.6025], ["Ga", 0.1633, 0.3318, 0.6033], ["Ga", 0.3381, 0.669, 0.603], ["Ga", 0.329, 0.1667, 0.6035], ["Ga", 0.5007, 0.5005, 0.6034], ["Ga", 0.6718, 0.8401, 0.606], ["Ga", 0.4941, 0.9961, 0.6034], ["Ga", 0.6581, 0.3283, 0.5994], ["Ga", 0.8314, 0.668, 0.604], ["Ga", 0.8232, 0.1657, 0.6058], ["N", 0.1673, 0.6652, 0.5888], ["N", 0.3297, 0.9998, 0.5899], ["N", 0.1651, 0.1671, 0.5886], ["N", 0.3325, 0.4993, 0.5904], ["N", 0.5065, 0.8374, 0.5897], ["N", 0.4939, 0.3332, 0.5883], ["N", 0.6662, 0.6708, 0.5907], ["N", 0.8375, 0.005, 0.5912], ["N", 0.6606, 0.1626, 0.5881], ["N", 0.8296, 0.4996, 0.59], ["N", 0.9979, 0.8291, 0.5888], ["N", 0.9929, 0.3298, 0.5901], ["Ga", 0.1687, 0.6682, 0.5465], ["Ga", 0.3336, 0.001, 0.5477], ["Ga", 0.1668, 0.1664, 0.5473], ["Ga", 0.3335, 0.4997, 0.548], ["Ga", 0.5023, 0.8348, 0.5478], ["Ga", 0.4978, 0.333, 0.5469], ["Ga", 0.6665, 0.6681, 0.5483], ["Ga", 0.8335, 0.0004, 0.5486], ["Ga", 0.6661, 0.1651, 0.547], ["Ga", 0.8316, 0.5006, 0.5467], ["Ga", 0.9998, 0.8331, 0.5473], ["Ga", 0.9988, 0.3304, 0.5472], ["N", 0.0, 0.5, 0.5339], ["N", 0.1667, 0.8333, 0.5339], ["N", 0.0, 0.0, 0.5339], ["N", 0.1667, 0.3333, 0.5339], ["N", 0.3333, 0.6667, 0.5339], ["N", 0.3333, 0.1667, 0.5339], ["N", 0.5, 0.5, 0.5339], ["N", 0.6667, 0.8333, 0.5339], ["N", 0.5, 0.0, 0.5339], ["N", 0.6667, 0.3333, 0.5339], ["N", 0.8333, 0.6667, 0.5339], ["N", 0.8333, 0.1667, 0.5339], ["Ga", 0.0, 0.5, 0.4918], ["Ga", 0.1667, 0.8333, 0.4918], ["Ga", 0.0, 0.0, 0.4918], ["Ga", 0.1667, 0.3333, 0.4918], ["Ga", 0.3333, 0.6667, 0.4918], ["Ga", 0.3333, 0.1667, 0.4918], ["Ga", 0.5, 0.5, 0.4918], ["Ga", 0.6667, 0.8333, 0.4918], ["Ga", 0.5, 0.0, 0.4918], ["Ga", 0.6667, 0.3333, 0.4918], ["Ga", 0.8333, 0.6667, 0.4918], ["Ga", 0.8333, 0.1667, 0.4918], ["N", 0.1667, 0.6667, 0.478], ["N", 0.3333, 1.0, 0.478], ["N", 0.1667, 0.1667, 0.478], ["N", 0.3333, 0.5, 0.478], ["N", 0.5, 0.8333, 0.478], ["N", 0.5, 0.3333, 0.478], ["N", 0.6667, 0.6667, 0.478], ["N", 0.8333, 1.0, 0.478], ["N", 0.6667, 0.1667, 0.478], ["N", 0.8333, 0.5, 0.478], ["N", 0.0, 0.8333, 0.478], ["N", 1.0, 0.3333, 0.478], ["Ga", 0.1667, 0.6667, 0.4359], ["Ga", 0.3333, 1.0, 0.4359], ["Ga", 0.1667, 0.1667, 0.4359], ["Ga", 0.3333, 0.5, 0.4359], ["Ga", 0.5, 0.8333, 0.4359], ["Ga", 0.5, 0.3333, 0.4359], ["Ga", 0.6667, 0.6667, 0.4359], ["Ga", 0.8333, 1.0, 0.4359], ["Ga", 0.6667, 0.1667, 0.4359], ["Ga", 0.8333, 0.5, 0.4359], ["Ga", 0.0, 0.8333, 0.4359], ["Ga", 1.0, 0.3333, 0.4359], ["N", 0.0, 0.5, 0.4222], ["N", 0.1667, 0.8333, 0.4222], ["N", 0.0, 0.0, 0.4222], ["N", 0.1667, 0.3333, 0.4222], ["N", 0.3333, 0.6667, 0.4222], ["N", 0.3333, 0.1667, 0.4222], ["N", 0.5, 0.5, 0.4222], ["N", 0.6667, 0.8333, 0.4222], ["N", 0.5, 0.0, 0.4222], ["N", 0.6667, 0.3333, 0.4222], ["N", 0.8333, 0.6667, 0.4222], ["N", 0.8333, 0.1667, 0.4222], ["Ga", 0.0, 0.5, 0.3801], ["Ga", 0.1667, 0.8333, 0.3801], ["Ga", 0.0, 0.0, 0.3801], ["Ga", 0.1667, 0.3333, 0.3801], ["Ga", 0.3333, 0.6667, 0.3801], ["Ga", 0.3333, 0.1667, 0.3801], ["Ga", 0.5, 0.5, 0.3801], ["Ga", 0.6667, 0.8333, 0.3801], ["Ga", 0.5, 0.0, 0.3801], ["Ga", 0.6667, 0.3333, 0.3801], ["Ga", 0.8333, 0.6667, 0.3801], ["Ga", 0.8333, 0.1667, 0.3801], ["N", 0.1667, 0.6667, 0.3663], ["N", 0.3333, 1.0, 0.3663], ["N", 0.1667, 0.1667, 0.3663], ["N", 0.3333, 0.5, 0.3663], ["N", 0.5, 0.8333, 0.3663], ["N", 0.5, 0.3333, 0.3663], ["N", 0.6667, 0.6667, 0.3663], ["N", 0.8333, 1.0, 0.3663], ["N", 0.6667, 0.1667, 0.3663], ["N", 0.8333, 0.5, 0.3663], ["N", 0.0, 0.8333, 0.3663], ["N", 1.0, 0.3333, 0.3663], ["H", 0.3333, 1.0, 0.3444], ["H", 0.1667, 0.1667, 0.3444], ["H", 0.3333, 0.5, 0.3444], ["H", 0.5, 0.8333, 0.3444], ["H", 0.6667, 0.6667, 0.3444], ["H", 0.6667, 0.1667, 0.3444], ["H", 0.8333, 0.5, 0.3444], ["H", 0.0, 0.8333, 0.3444], ["H", 1.0, 0.3333, 0.3444], ["Ga", 0.0046, 0.502, 0.0026], ["Ga", 0.1722, 0.8362, 0.0007], ["Ga", 0.9998, 0.9989, 0.0], ["Ga", 0.1669, 0.3351, 0.0002], ["Ga", 0.3383, 0.6627, 0.9974], ["Ga", 0.3333, 0.1713, 0.9983], ["Ga", 0.5108, 0.5033, 0.0017], ["Ga", 0.6708, 0.8322, 0.9985], ["Ga", 0.4977, 0.9977, 0.9998], ["Ga", 0.6689, 0.3294, 0.0019], ["Ga", 0.8358, 0.6648, 0.0026], ["Ga", 0.8386, 0.1701, 0.9994], ["N", 0.1753, 0.6701, 0.0135], ["N", 0.335, 0.0048, 0.0134], ["N", 0.167, 0.1677, 0.0136], ["N", 0.3383, 0.4982, 0.0131], ["N", 0.502, 0.8316, 0.0119], ["N", 0.5012, 0.3311, 0.0143], ["N", 0.6727, 0.6709, 0.0154], ["N", 0.8337, 0.0011, 0.0129], ["N", 0.6677, 0.1614, 0.0139], ["N", 0.8345, 0.4973, 0.0147], ["N", 0.0041, 0.834, 0.0139], ["N", 0.0017, 0.3342, 0.0147], ["Ga", 0.169, 0.6677, 0.0558], ["Ga", 0.3339, 0.0014, 0.0556], ["Ga", 0.1671, 0.1669, 0.0555], ["Ga", 0.3338, 0.4999, 0.0555], ["Ga", 0.5004, 0.8328, 0.0549], ["Ga", 0.4994, 0.3324, 0.056], ["Ga", 0.6673, 0.6677, 0.0566], ["Ga", 0.833, 1.0, 0.0553], ["Ga", 0.667, 0.1655, 0.0558], ["Ga", 0.8332, 0.4994, 0.0566], ["Ga", 0.001, 0.8341, 0.0561], ["Ga", 0.9999, 0.3327, 0.0563], ["N", 0.0, 0.5, 0.0696], ["N", 0.1667, 0.8333, 0.0696], ["N", 0.0, 0.0, 0.0696], ["N", 0.1667, 0.3333, 0.0696], ["N", 0.3333, 0.6667, 0.0696], ["N", 0.3333, 0.1667, 0.0696], ["N", 0.5, 0.5, 0.0696], ["N", 0.6667, 0.8333, 0.0696], ["N", 0.5, 0.0, 0.0696], ["N", 0.6667, 0.3333, 0.0696], ["N", 0.8333, 0.6667, 0.0696], ["N", 0.8333, 0.1667, 0.0696], ["Ga", 0.0, 0.5, 0.1117], ["Ga", 0.1667, 0.8333, 0.1117], ["Ga", 0.0, 0.0, 0.1117], ["Ga", 0.1667, 0.3333, 0.1117], ["Ga", 0.3333, 0.6667, 0.1117], ["Ga", 0.3333, 0.1667, 0.1117], ["Ga", 0.5, 0.5, 0.1117], ["Ga", 0.6667, 0.8333, 0.1117], ["Ga", 0.5, 0.0, 0.1117], ["Ga", 0.6667, 0.3333, 0.1117], ["Ga", 0.8333, 0.6667, 0.1117], ["Ga", 0.8333, 0.1667, 0.1117], ["N", 0.1667, 0.6667, 0.1255], ["N", 0.3333, 1.0, 0.1255], ["N", 0.1667, 0.1667, 0.1255], ["N", 0.3333, 0.5, 0.1255], ["N", 0.5, 0.8333, 0.1255], ["N", 0.5, 0.3333, 0.1255], ["N", 0.6667, 0.6667, 0.1255], ["N", 0.8333, 1.0, 0.1255], ["N", 0.6667, 0.1667, 0.1255], ["N", 0.8333, 0.5, 0.1255], ["N", 0.0, 0.8333, 0.1255], ["N", 1.0, 0.3333, 0.1255], ["Ga", 0.1667, 0.6667, 0.1676], ["Ga", 0.3333, 1.0, 0.1676], ["Ga", 0.1667, 0.1667, 0.1676], ["Ga", 0.3333, 0.5, 0.1676], ["Ga", 0.5, 0.8333, 0.1676], ["Ga", 0.5, 0.3333, 0.1676], ["Ga", 0.6667, 0.6667, 0.1676], ["Ga", 0.8333, 1.0, 0.1676], ["Ga", 0.6667, 0.1667, 0.1676], ["Ga", 0.8333, 0.5, 0.1676], ["Ga", 0.0, 0.8333, 0.1676], ["Ga", 1.0, 0.3333, 0.1676], ["N", 0.0, 0.5, 0.1814], ["N", 0.1667, 0.8333, 0.1814], ["N", 0.0, 0.0, 0.1814], ["N", 0.1667, 0.3333, 0.1814], ["N", 0.3333, 0.6667, 0.1814], ["N", 0.3333, 0.1667, 0.1814], ["N", 0.5, 0.5, 0.1814], ["N", 0.6667, 0.8333, 0.1814], ["N", 0.5, 0.0, 0.1814], ["N", 0.6667, 0.3333, 0.1814], ["N", 0.8333, 0.6667, 0.1814], ["N", 0.8333, 0.1667, 0.1814], ["Ga", 0.0, 0.5, 0.2235], ["Ga", 0.1667, 0.8333, 0.2235], ["Ga", 0.0, 0.0, 0.2235], ["Ga", 0.1667, 0.3333, 0.2235], ["Ga", 0.3333, 0.6667, 0.2235], ["Ga", 0.3333, 0.1667, 0.2235], ["Ga", 0.5, 0.5, 0.2235], ["Ga", 0.6667, 0.8333, 0.2235], ["Ga", 0.5, 0.0, 0.2235], ["Ga", 0.6667, 0.3333, 0.2235], ["Ga", 0.8333, 0.6667, 0.2235], ["Ga", 0.8333, 0.1667, 0.2235], ["N", 0.1667, 0.6667, 0.2372], ["N", 0.3333, 1.0, 0.2372], ["N", 0.1667, 0.1667, 0.2372], ["N", 0.3333, 0.5, 0.2372], ["N", 0.5, 0.8333, 0.2372], ["N", 0.5, 0.3333, 0.2372], ["N", 0.6667, 0.6667, 0.2372], ["N", 0.8333, 1.0, 0.2372], ["N", 0.6667, 0.1667, 0.2372], ["N", 0.8333, 0.5, 0.2372], ["N", 0.0, 0.8333, 0.2372], ["N", 1.0, 0.3333, 0.2372], ["H", 0.3333, 1.0, 0.2592], ["H", 0.1667, 0.1667, 0.2592], ["H", 0.3333, 0.5, 0.2592], ["H", 0.5, 0.8333, 0.2592], ["H", 0.6667, 0.6667, 0.2592], ["H", 0.6667, 0.1667, 0.2592], ["H", 0.8333, 0.5, 0.2592], ["H", 0.0, 0.8333, 0.2592], ["H", 1.0, 0.3333, 0.2592], ["O", 0.728, 0.8653, 0.8104], ["Hf", 0.1361, 0.1674, 0.6665], ["Hf", 0.5556, 0.5142, 0.8791], ["Si", 0.8113, 0.4392, 0.8984], ["Hf", 0.0093, 0.8205, 0.6673], ["O", 0.9319, 0.0858, 0.6762], ["O", 0.4584, 0.2421, 0.8086], ["O", 0.0412, 0.2344, 0.9068], ["O", 0.5045, 0.1597, 0.9165], ["O", 0.4354, 0.5445, 0.7412], ["O", 0.7164, 0.8628, 0.6465], ["Hf", 0.5652, 0.9671, 0.7273], ["O", 0.7969, 0.2918, 0.9117], ["O", 0.4604, 0.5191, 0.9199], ["Si", 0.9609, 0.9214, 0.7185], ["Hf", 0.3321, 0.2278, 0.8418], ["Hf", 0.646, 0.2903, 0.8337], ["O", 0.645, 0.475, 0.6934], ["O", 0.6161, 0.3705, 0.7557], ["Si", 0.5918, 0.8341, 0.8944], ["O", 0.6459, 0.167, 0.7382], ["O", 0.4811, 0.0012, 0.9595], ["O", 0.505, 0.6503, 0.6884], ["N", 0.327, 0.1874, 0.9563], ["N", 0.5876, 0.1086, 0.8558], ["Hf", 0.303, 0.7949, 0.6686], ["O", 0.8829, 0.5299, 0.7424], ["O", 0.3521, 0.6334, 0.959], ["O", 0.2085, 0.4924, 0.9121], ["O", 0.8888, 0.7406, 0.7968], ["O", 0.9926, 0.0262, 0.801], ["Si", 0.5316, 0.6724, 0.7619], ["O", 0.6181, 0.287, 0.6377], ["Hf", 0.3235, 0.5011, 0.7067], ["N", 0.1424, 0.2188, 0.8421], ["N", 0.851, 0.793, 0.6959], ["O", 0.4254, 0.6664, 0.7869], ["O", 0.6617, 0.9779, 0.9123], ["O", 0.5398, 0.4976, 0.6425], ["O", 0.2357, 0.6164, 0.6903], ["Hf", 0.7201, 0.6808, 0.9364], ["O", 0.4342, 0.7332, 0.9067], ["Si", 0.7734, 0.0162, 0.6652], ["Hf", 0.3094, 0.7553, 0.7879], ["Hf", 0.5033, 0.1668, 0.7702], ["N", 0.808, 0.4514, 0.8086], ["O", 0.2696, 0.0282, 0.8523], ["O", 0.1358, 0.3273, 0.9605], ["O", 0.674, 0.7429, 0.8958], ["Si", 0.3617, 0.5921, 0.9266], ["O", 0.6869, 0.8034, 0.9599], ["O", 0.3559, 0.4221, 0.8655], ["O", 0.1433, 0.4375, 0.7288], ["Si", 0.9873, 0.0875, 0.8327], ["O", 0.8425, 0.6796, 0.6437], ["O", 0.5845, 0.5126, 0.9648], ["O", 0.9767, 0.7278, 0.8532], ["Hf", 0.8517, 0.8845, 0.7743], ["O", 0.1856, 0.8427, 0.9595], ["O", 0.417, 0.9396, 0.7624], ["O", 0.2535, 0.877, 0.8975], ["O", 0.7985, 0.4199, 0.8637], ["Hf", 0.0191, 0.6818, 0.9387], ["Si", 0.6154, 0.1526, 0.6549], ["Hf", 0.7226, 0.3642, 0.7166], ["Hf", 0.8245, 0.7701, 0.8343], ["O", 0.5184, 0.3258, 0.8621], ["O", 0.1617, 0.8054, 0.6417], ["O", 0.6632, 0.9817, 0.6911], ["O", 0.0509, 0.9872, 0.6407], ["O", 0.8605, 0.6632, 0.9626], ["O", 0.8427, 0.1984, 0.9592], ["O", 0.3646, 0.7103, 0.6402], ["Hf", 0.5333, 0.3435, 0.9401], ["O", 0.4742, 0.0062, 0.6443], ["O", 0.0688, 0.4529, 0.852], ["O", 0.3168, 0.3255, 0.6888], ["O", 0.1869, 0.0664, 0.9083], ["O", 0.6041, 0.8345, 0.7495], ["O", 0.3213, 0.1879, 0.6433], ["Hf", 0.3225, 0.0134, 0.934], ["O", 0.5629, 0.86, 0.8615], ["O", 0.8956, 0.4158, 0.6966], ["N", 0.9804, 0.5389, 0.9085], ["N", 0.6851, 0.4819, 0.9097], ["Hf", 0.4029, 0.9478, 0.8608], ["O", 0.4132, 0.8852, 0.8215], ["Hf", 0.066, 0.5555, 0.7189], ["O", 0.1145, 0.7621, 0.6963], ["Hf", 0.6557, 0.0057, 0.8266], ["O", 0.0188, 0.865, 0.7456], ["O", 0.0202, 0.5188, 0.9631], ["O", 0.6557, 0.6028, 0.8438], ["Hf", 0.1305, 0.164, 0.9386], ["O", 0.0028, 0.0081, 0.9607], ["Hf", 0.2252, 0.9043, 0.7335], ["Hf", 0.4876, 0.3306, 0.6673], ["O", 0.6555, 0.2987, 0.9622], ["O", 0.1349, 0.306, 0.6414], ["O", 0.8591, 0.1187, 0.8358], ["Hf", 0.1518, 0.3623, 0.8722], ["O", 0.9557, 0.9551, 0.8564], ["O", 0.1862, 0.718, 0.7503], ["O", 0.3293, 0.1005, 0.7476], ["O", 0.1089, 0.0044, 0.6985], ["Hf", 0.0022, 0.377, 0.9326], ["Hf", 0.661, 0.125, 0.9359], ["Hf", 0.9777, 0.5535, 0.8356], ["O", 0.8903, 0.9929, 0.7374], ["Hf", 0.7775, 0.5442, 0.7749], ["O", 0.3865, 0.9155, 0.7055], ["Hf", 0.6749, 0.6667, 0.6737], ["Hf", 0.0838, 0.8974, 0.8814], ["N", 0.7551, 0.1356, 0.6443], ["O", 0.5797, 0.2068, 0.6853], ["O", 0.1368, 0.6621, 0.8098], ["O", 0.6748, 0.6654, 0.7681], ["O", 0.6377, 0.1445, 0.8003], ["O", 0.9477, 0.7876, 0.9132]]}, "structure_after_r2scan": {"lattice_angstrom": [[9.567, 5.524, 0.0], [-9.567, 5.524, 0.0], [0.0, 0.0, 46.49]], "sites_fractional": [["Ga", 0.9992, 0.4997, 0.5967], ["Ga", 0.1655, 0.8311, 0.6026], ["Ga", 0.0044, 0.9987, 0.6028], ["Ga", 0.1639, 0.3316, 0.6037], ["Ga", 0.3384, 0.6685, 0.6034], ["Ga", 0.3293, 0.1662, 0.6041], ["Ga", 0.5015, 0.4998, 0.604], ["Ga", 0.6722, 0.8397, 0.6065], ["Ga", 0.4947, 0.9961, 0.6038], ["Ga", 0.659, 0.3282, 0.5999], ["Ga", 0.8322, 0.6681, 0.6044], ["Ga", 0.823, 0.1647, 0.6063], ["N", 0.1679, 0.6649, 0.5889], ["N", 0.3303, 0.9994, 0.5899], ["N", 0.1661, 0.167, 0.5888], ["N", 0.3334, 0.499, 0.5906], ["N", 0.5069, 0.8374, 0.5899], ["N", 0.4947, 0.3328, 0.5885], ["N", 0.6669, 0.6707, 0.5909], ["N", 0.8376, 0.0044, 0.5913], ["N", 0.6611, 0.1624, 0.5883], ["N", 0.8302, 0.4995, 0.5902], ["N", 0.9986, 0.8291, 0.589], ["N", 0.9931, 0.3294, 0.5903], ["Ga", 0.1687, 0.6681, 0.5468], ["Ga", 0.3337, 0.0009, 0.5479], ["Ga", 0.1669, 0.1665, 0.5476], ["Ga", 0.3337, 0.4997, 0.5483], ["Ga", 0.5024, 0.8349, 0.5481], ["Ga", 0.4979, 0.3331, 0.5473], ["Ga", 0.6664, 0.668, 0.5485], ["Ga", 0.8336, 0.0005, 0.5488], ["Ga", 0.666, 0.165, 0.5473], ["Ga", 0.8317, 0.5006, 0.547], ["Ga", 0.9998, 0.833, 0.5475], ["Ga", 0.9987, 0.3303, 0.5475], ["N", 0.0, 0.5, 0.5339], ["N", 0.1667, 0.8333, 0.5339], ["N", 0.0, 0.0, 0.5339], ["N", 0.1667, 0.3333, 0.5339], ["N", 0.3333, 0.6667, 0.5339], ["N", 0.3333, 0.1667, 0.5339], ["N", 0.5, 0.5, 0.5339], ["N", 0.6667, 0.8333, 0.5339], ["N", 0.5, 0.0, 0.5339], ["N", 0.6667, 0.3333, 0.5339], ["N", 0.8333, 0.6667, 0.5339], ["N", 0.8333, 0.1667, 0.5339], ["Ga", 0.0, 0.5, 0.4918], ["Ga", 0.1667, 0.8333, 0.4918], ["Ga", 0.0, 0.0, 0.4918], ["Ga", 0.1667, 0.3333, 0.4918], ["Ga", 0.3333, 0.6667, 0.4918], ["Ga", 0.3333, 0.1667, 0.4918], ["Ga", 0.5, 0.5, 0.4918], ["Ga", 0.6667, 0.8333, 0.4918], ["Ga", 0.5, 0.0, 0.4918], ["Ga", 0.6667, 0.3333, 0.4918], ["Ga", 0.8333, 0.6667, 0.4918], ["Ga", 0.8333, 0.1667, 0.4918], ["N", 0.1667, 0.6667, 0.478], ["N", 0.3333, 1.0, 0.478], ["N", 0.1667, 0.1667, 0.478], ["N", 0.3333, 0.5, 0.478], ["N", 0.5, 0.8333, 0.478], ["N", 0.5, 0.3333, 0.478], ["N", 0.6667, 0.6667, 0.478], ["N", 0.8333, 1.0, 0.478], ["N", 0.6667, 0.1667, 0.478], ["N", 0.8333, 0.5, 0.478], ["N", 0.0, 0.8333, 0.478], ["N", 1.0, 0.3333, 0.478], ["Ga", 0.1667, 0.6667, 0.4359], ["Ga", 0.3333, 1.0, 0.4359], ["Ga", 0.1667, 0.1667, 0.4359], ["Ga", 0.3333, 0.5, 0.4359], ["Ga", 0.5, 0.8333, 0.4359], ["Ga", 0.5, 0.3333, 0.4359], ["Ga", 0.6667, 0.6667, 0.4359], ["Ga", 0.8333, 1.0, 0.4359], ["Ga", 0.6667, 0.1667, 0.4359], ["Ga", 0.8333, 0.5, 0.4359], ["Ga", 0.0, 0.8333, 0.4359], ["Ga", 1.0, 0.3333, 0.4359], ["N", 0.0, 0.5, 0.4222], ["N", 0.1667, 0.8333, 0.4222], ["N", 0.0, 0.0, 0.4222], ["N", 0.1667, 0.3333, 0.4222], ["N", 0.3333, 0.6667, 0.4222], ["N", 0.3333, 0.1667, 0.4222], ["N", 0.5, 0.5, 0.4222], ["N", 0.6667, 0.8333, 0.4222], ["N", 0.5, 0.0, 0.4222], ["N", 0.6667, 0.3333, 0.4222], ["N", 0.8333, 0.6667, 0.4222], ["N", 0.8333, 0.1667, 0.4222], ["Ga", 0.0, 0.5, 0.3801], ["Ga", 0.1667, 0.8333, 0.3801], ["Ga", 0.0, 0.0, 0.3801], ["Ga", 0.1667, 0.3333, 0.3801], ["Ga", 0.3333, 0.6667, 0.3801], ["Ga", 0.3333, 0.1667, 0.3801], ["Ga", 0.5, 0.5, 0.3801], ["Ga", 0.6667, 0.8333, 0.3801], ["Ga", 0.5, 0.0, 0.3801], ["Ga", 0.6667, 0.3333, 0.3801], ["Ga", 0.8333, 0.6667, 0.3801], ["Ga", 0.8333, 0.1667, 0.3801], ["N", 0.1667, 0.6667, 0.3663], ["N", 0.3333, 1.0, 0.3663], ["N", 0.1667, 0.1667, 0.3663], ["N", 0.3333, 0.5, 0.3663], ["N", 0.5, 0.8333, 0.3663], ["N", 0.5, 0.3333, 0.3663], ["N", 0.6667, 0.6667, 0.3663], ["N", 0.8333, 1.0, 0.3663], ["N", 0.6667, 0.1667, 0.3663], ["N", 0.8333, 0.5, 0.3663], ["N", 0.0, 0.8333, 0.3663], ["N", 1.0, 0.3333, 0.3663], ["H", 0.3333, 1.0, 0.3444], ["H", 0.1667, 0.1667, 0.3444], ["H", 0.3333, 0.5, 0.3444], ["H", 0.5, 0.8333, 0.3444], ["H", 0.6667, 0.6667, 0.3444], ["H", 0.6667, 0.1667, 0.3444], ["H", 0.8333, 0.5, 0.3444], ["H", 0.0, 0.8333, 0.3444], ["H", 1.0, 0.3333, 0.3444], ["Ga", 0.0037, 0.5029, 0.002], ["Ga", 0.1709, 0.8366, 0.001], ["Ga", 0.9982, 0.9994, 0.0004], ["Ga", 0.1649, 0.3354, 0.0002], ["Ga", 0.3367, 0.6616, 0.9978], ["Ga", 0.3308, 0.1718, 0.9986], ["Ga", 0.5104, 0.5051, 0.0012], ["Ga", 0.6707, 0.8324, 0.9982], ["Ga", 0.4954, 0.998, 0.9999], ["Ga", 0.6662, 0.3296, 0.0012], ["Ga", 0.8353, 0.6648, 0.0022], ["Ga", 0.8359, 0.1706, 0.9993], ["N", 0.1744, 0.6703, 0.0136], ["N", 0.3335, 0.0053, 0.0138], ["N", 0.1649, 0.1682, 0.0139], ["N", 0.3374, 0.4977, 0.0134], ["N", 0.5011, 0.8317, 0.0118], ["N", 0.5002, 0.3327, 0.0142], ["N", 0.6729, 0.6713, 0.0153], ["N", 0.8323, 0.0022, 0.0131], ["N", 0.6656, 0.1622, 0.0139], ["N", 0.8333, 0.4969, 0.0145], ["N", 0.0027, 0.8342, 0.0141], ["N", 0.9998, 0.3351, 0.0146], ["Ga", 0.1687, 0.6676, 0.0557], ["Ga", 0.3337, 0.0016, 0.0557], ["Ga", 0.1669, 0.1671, 0.0556], ["Ga", 0.3337, 0.4996, 0.0554], ["Ga", 0.5003, 0.8328, 0.0547], ["Ga", 0.4993, 0.3328, 0.0558], ["Ga", 0.6673, 0.6677, 0.0564], ["Ga", 0.8327, 0.0002, 0.0552], ["Ga", 0.6667, 0.1657, 0.0556], ["Ga", 0.833, 0.4992, 0.0563], ["Ga", 0.0007, 0.834, 0.056], ["Ga", 0.9997, 0.3329, 0.0561], ["N", 0.0, 0.5, 0.0696], ["N", 0.1667, 0.8333, 0.0696], ["N", 0.0, 0.0, 0.0696], ["N", 0.1667, 0.3333, 0.0696], ["N", 0.3333, 0.6667, 0.0696], ["N", 0.3333, 0.1667, 0.0696], ["N", 0.5, 0.5, 0.0696], ["N", 0.6667, 0.8333, 0.0696], ["N", 0.5, 0.0, 0.0696], ["N", 0.6667, 0.3333, 0.0696], ["N", 0.8333, 0.6667, 0.0696], ["N", 0.8333, 0.1667, 0.0696], ["Ga", 0.0, 0.5, 0.1117], ["Ga", 0.1667, 0.8333, 0.1117], ["Ga", 0.0, 0.0, 0.1117], ["Ga", 0.1667, 0.3333, 0.1117], ["Ga", 0.3333, 0.6667, 0.1117], ["Ga", 0.3333, 0.1667, 0.1117], ["Ga", 0.5, 0.5, 0.1117], ["Ga", 0.6667, 0.8333, 0.1117], ["Ga", 0.5, 0.0, 0.1117], ["Ga", 0.6667, 0.3333, 0.1117], ["Ga", 0.8333, 0.6667, 0.1117], ["Ga", 0.8333, 0.1667, 0.1117], ["N", 0.1667, 0.6667, 0.1255], ["N", 0.3333, 1.0, 0.1255], ["N", 0.1667, 0.1667, 0.1255], ["N", 0.3333, 0.5, 0.1255], ["N", 0.5, 0.8333, 0.1255], ["N", 0.5, 0.3333, 0.1255], ["N", 0.6667, 0.6667, 0.1255], ["N", 0.8333, 1.0, 0.1255], ["N", 0.6667, 0.1667, 0.1255], ["N", 0.8333, 0.5, 0.1255], ["N", 0.0, 0.8333, 0.1255], ["N", 1.0, 0.3333, 0.1255], ["Ga", 0.1667, 0.6667, 0.1676], ["Ga", 0.3333, 1.0, 0.1676], ["Ga", 0.1667, 0.1667, 0.1676], ["Ga", 0.3333, 0.5, 0.1676], ["Ga", 0.5, 0.8333, 0.1676], ["Ga", 0.5, 0.3333, 0.1676], ["Ga", 0.6667, 0.6667, 0.1676], ["Ga", 0.8333, 1.0, 0.1676], ["Ga", 0.6667, 0.1667, 0.1676], ["Ga", 0.8333, 0.5, 0.1676], ["Ga", 0.0, 0.8333, 0.1676], ["Ga", 1.0, 0.3333, 0.1676], ["N", 0.0, 0.5, 0.1814], ["N", 0.1667, 0.8333, 0.1814], ["N", 0.0, 0.0, 0.1814], ["N", 0.1667, 0.3333, 0.1814], ["N", 0.3333, 0.6667, 0.1814], ["N", 0.3333, 0.1667, 0.1814], ["N", 0.5, 0.5, 0.1814], ["N", 0.6667, 0.8333, 0.1814], ["N", 0.5, 0.0, 0.1814], ["N", 0.6667, 0.3333, 0.1814], ["N", 0.8333, 0.6667, 0.1814], ["N", 0.8333, 0.1667, 0.1814], ["Ga", 0.0, 0.5, 0.2235], ["Ga", 0.1667, 0.8333, 0.2235], ["Ga", 0.0, 0.0, 0.2235], ["Ga", 0.1667, 0.3333, 0.2235], ["Ga", 0.3333, 0.6667, 0.2235], ["Ga", 0.3333, 0.1667, 0.2235], ["Ga", 0.5, 0.5, 0.2235], ["Ga", 0.6667, 0.8333, 0.2235], ["Ga", 0.5, 0.0, 0.2235], ["Ga", 0.6667, 0.3333, 0.2235], ["Ga", 0.8333, 0.6667, 0.2235], ["Ga", 0.8333, 0.1667, 0.2235], ["N", 0.1667, 0.6667, 0.2372], ["N", 0.3333, 1.0, 0.2372], ["N", 0.1667, 0.1667, 0.2372], ["N", 0.3333, 0.5, 0.2372], ["N", 0.5, 0.8333, 0.2372], ["N", 0.5, 0.3333, 0.2372], ["N", 0.6667, 0.6667, 0.2372], ["N", 0.8333, 1.0, 0.2372], ["N", 0.6667, 0.1667, 0.2372], ["N", 0.8333, 0.5, 0.2372], ["N", 0.0, 0.8333, 0.2372], ["N", 1.0, 0.3333, 0.2372], ["H", 0.3333, 1.0, 0.2592], ["H", 0.1667, 0.1667, 0.2592], ["H", 0.3333, 0.5, 0.2592], ["H", 0.5, 0.8333, 0.2592], ["H", 0.6667, 0.6667, 0.2592], ["H", 0.6667, 0.1667, 0.2592], ["H", 0.8333, 0.5, 0.2592], ["H", 0.0, 0.8333, 0.2592], ["H", 1.0, 0.3333, 0.2592], ["O", 0.7157, 0.8604, 0.8118], ["Hf", 0.1355, 0.1661, 0.6669], ["Hf", 0.5398, 0.5092, 0.8792], ["Si", 0.7997, 0.4382, 0.8984], ["Hf", 0.0107, 0.8211, 0.6675], ["O", 0.9319, 0.0855, 0.6761], ["O", 0.447, 0.2355, 0.8084], ["O", 0.03, 0.2321, 0.9074], ["O", 0.4928, 0.1587, 0.9167], ["O", 0.4239, 0.552, 0.7426], ["O", 0.7151, 0.8612, 0.6469], ["Hf", 0.5658, 0.9661, 0.7285], ["O", 0.7844, 0.2906, 0.9117], ["O", 0.4281, 0.4868, 0.9198], ["Si", 0.9632, 0.9182, 0.7194], ["Hf", 0.3207, 0.2266, 0.8413], ["Hf", 0.6342, 0.2865, 0.8343], ["O", 0.6437, 0.4716, 0.6939], ["O", 0.6149, 0.3696, 0.7557], ["Si", 0.5763, 0.8268, 0.8958], ["O", 0.6465, 0.1654, 0.7385], ["O", 0.4739, 0.0028, 0.9601], ["O", 0.5063, 0.6455, 0.6894], ["N", 0.3181, 0.1869, 0.957], ["N", 0.5746, 0.1054, 0.8567], ["Hf", 0.3029, 0.794, 0.6692], ["O", 0.8831, 0.5224, 0.7432], ["O", 0.3455, 0.6209, 0.9601], ["O", 0.1929, 0.4896, 0.9126], ["O", 0.8821, 0.744, 0.796], ["O", 0.9753, 0.0267, 0.8014], ["Si", 0.5249, 0.6726, 0.7642], ["O", 0.6186, 0.2865, 0.6381], ["Hf", 0.32, 0.4981, 0.7071], ["N", 0.1274, 0.2086, 0.8441], ["N", 0.8527, 0.7892, 0.6967], ["O", 0.4207, 0.6689, 0.7894], ["O", 0.6462, 0.9707, 0.9137], ["O", 0.5389, 0.4945, 0.6428], ["O", 0.2382, 0.6167, 0.6911], ["Hf", 0.733, 0.6904, 0.9359], ["O", 0.4223, 0.7201, 0.9085], ["Si", 0.7721, 0.0137, 0.6658], ["Hf", 0.3006, 0.7532, 0.789], ["Hf", 0.5012, 0.1671, 0.7704], ["N", 0.7989, 0.452, 0.8091], ["O", 0.2575, 0.0265, 0.8533], ["O", 0.1266, 0.3244, 0.9611], ["O", 0.6576, 0.7352, 0.8969], ["Si", 0.3468, 0.5766, 0.9274], ["O", 0.6921, 0.8059, 0.9601], ["O", 0.3432, 0.4209, 0.8636], ["O", 0.1353, 0.4284, 0.7278], ["Si", 0.9711, 0.0821, 0.8338], ["O", 0.8433, 0.6798, 0.6439], ["O", 0.5832, 0.5184, 0.9643], ["O", 0.9675, 0.7252, 0.8537], ["Hf", 0.8358, 0.8828, 0.775], ["O", 0.1834, 0.8455, 0.9604], ["O", 0.4151, 0.937, 0.7627], ["O", 0.2353, 0.8691, 0.899], ["O", 0.786, 0.4161, 0.8638], ["Hf", 0.0231, 0.6849, 0.9376], ["Si", 0.6145, 0.1515, 0.6553], ["Hf", 0.7234, 0.3628, 0.7172], ["Hf", 0.8151, 0.7628, 0.8342], ["O", 0.5044, 0.3215, 0.8624], ["O", 0.161, 0.8036, 0.6418], ["O", 0.6649, 0.9785, 0.6923], ["O", 0.0506, 0.9875, 0.6407], ["O", 0.8652, 0.6629, 0.9626], ["O", 0.8315, 0.198, 0.9595], ["O", 0.3626, 0.7079, 0.6406], ["Hf", 0.5212, 0.3478, 0.9398], ["O", 0.4733, 0.0052, 0.6445], ["O", 0.0552, 0.4453, 0.8522], ["O", 0.3162, 0.3227, 0.6893], ["O", 0.1764, 0.065, 0.9087], ["O", 0.61, 0.8381, 0.7525], ["O", 0.3213, 0.1849, 0.6437], ["Hf", 0.3138, 0.0151, 0.9344], ["O", 0.5438, 0.855, 0.8632], ["O", 0.8945, 0.4189, 0.6958], ["N", 0.9691, 0.5355, 0.9082], ["N", 0.6759, 0.4833, 0.9097], ["Hf", 0.391, 0.9452, 0.8618], ["O", 0.4004, 0.8855, 0.8223], ["Hf", 0.0642, 0.5523, 0.719], ["O", 0.1181, 0.7626, 0.6961], ["Hf", 0.6429, 0.9998, 0.8279], ["O", 0.0261, 0.8632, 0.7452], ["O", 0.0213, 0.5231, 0.9626], ["O", 0.645, 0.6, 0.8446], ["Hf", 0.1215, 0.1633, 0.9388], ["O", 0.9977, 0.0069, 0.9612], ["Hf", 0.2276, 0.9019, 0.7337], ["Hf", 0.4861, 0.3282, 0.6681], ["O", 0.6435, 0.2995, 0.962], ["O", 0.1372, 0.3067, 0.6417], ["O", 0.8439, 0.1138, 0.8382], ["Hf", 0.1409, 0.3585, 0.8725], ["O", 0.9386, 0.9471, 0.8567], ["O", 0.1848, 0.7135, 0.7506], ["O", 0.3302, 0.0996, 0.747], ["O", 0.1073, 0.0028, 0.6981], ["Hf", 0.9899, 0.374, 0.9323], ["Hf", 0.6502, 0.1254, 0.9357], ["Hf", 0.9677, 0.55, 0.8364], ["O", 0.8926, 0.9908, 0.7377], ["Hf", 0.7757, 0.5439, 0.775], ["O", 0.3901, 0.9137, 0.7056], ["Hf", 0.6759, 0.6632, 0.6746], ["Hf", 0.0746, 0.8994, 0.881], ["N", 0.7531, 0.1327, 0.6448], ["O", 0.5784, 0.2041, 0.6857], ["O", 0.1276, 0.6602, 0.8107], ["O", 0.6615, 0.6558, 0.7701], ["O", 0.6303, 0.1415, 0.8013], ["O", 0.9386, 0.7866, 0.9137]]}, "definitions": "The barrier for holes is the channel's valence edge less the insulator's, and that for electrons is the insulator's conduction edge less the channel's. By our own rule, the glass's valence edge passes over one filled level for every 20 anions, which in oxides usually puts it 0.2 to 0.7 eV under the highest, and with nitrogen can put it further. Its conduction edge passes over up to as many empty levels that are spread over fewer than ten atoms.", "run_times": ["r²SCAN and HSE06 on the channel's crystal (4 atoms): 11 s on 16 vCPUs (Intel Xeon).", "melt, quench and vibrations of the glass with PET-MAD, 6 runs (102 atoms): 1,653 to 2,771 s each on 4 vCPUs (AMD EPYC).", "r²SCAN relaxation of the glass in the DFT code, 6 runs (102 atoms): 158 to 763 s each on 16 vCPUs (AMD EPYC, Intel Xeon).", "levels of the glass in the DFT code, once with HSE06 and twice with dielectric-dependent PBE0, 6 runs (102 atoms): 410 to 1,127 s each on 16 vCPUs (AMD EPYC, Intel Xeon).", "melt and quench of the insulator on the channel with PET-MAD, 10 runs (287 atoms): 682 to 1,958 s each on 16 vCPUs (AMD EPYC, Intel Xeon).", "r²SCAN relaxation of the stack in the DFT code, 10 runs (377 atoms): 469 to 1,076 s each on 16 vCPUs (AMD EPYC, Intel Xeon)."]}